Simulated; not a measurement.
{"formula": "BaNbV2O8", "space_group": "C2/m", "property": "relaxed structure and formation energy", "method": {"name": "r²SCAN+U (U = 1 eV on V)", "program": "dft", "known_error": "On oxides and halides with a U in our tests, it missed measured formation enthalpies by 0.03 eV per atom and volumes by 1% on average. Its competing phases and elements may have used any of our builds. Put on one zero, their energies agreed within 0.13 meV per atom in nine of ten, but about one magnetic run in fifty ended in another state."}, "notes": ["The hull is built from a list of measured and predicted phases of these elements, in the same method. Most of those were relaxed by a learned potential and then loosely by DFT, which in a few left the potential's cell as it was.", "The energies of the metals with a U, and of O₂, F₂ and Cl₂, each have a shift that is fitted to measured formation enthalpies.", "The states at the Fermi level are averaged over about 0.1 eV.", "A label such as O1 counts that element's sites, in the structure's order.", "The formation energy is relative to bcc Ba, bcc Nb, V's fitted energy and O₂'s fitted energy.", "Our list of phases has no other structure of this formula, so none was compared.", "r²SCAN+U can choose the wrong magnetic order, or give one to a crystal that really has none."], "caution": "Some of these results are doubtful; see the notes after them.", "values": {"formation_energy_eV_per_atom": -2.789, "energy_above_hull_meV_per_atom": 65, "band_gap_eV": 0.0, "states_at_fermi_level_per_eV_per_atom": 0.15, "unenhanced_sommerfeld_coefficient_mJ_per_K2_per_mol_of_atoms": 0.36, "density_g_per_cm3": 3.94, "volume_Å3_per_atom": 16.14, "magnetic_order": "ferromagnetic", "kind_of_order_is_decided_in_this_method": false, "net_moment_μB_per_formula_unit": 1.0, "dimensions_of_bonding": 3, "is_polar": false, "nearest_neighbours_Å": {"V–O": 1.66, "Nb–O": 1.97, "Ba–O": 2.76}, "neighbours": {"Ba": "10 O (4 at 2.76, 2 at 2.86 and 4 at 3.35 Å) [2 more O at 3.88 Å]", "Nb": "6 O (2 at 1.97 and 4 at 2.00 Å) [NbO₆ octahedron, angles 87 to 93°]", "V": "4 O (1 at 1.66, 1 at 1.72 and 2 at 1.77 Å) [VO₄ tetrahedron, angles 107 to 114°]", "O1": "1 V at 1.72 Å and 1 Nb at 1.97 Å (V–O–Nb 154°)", "O2": "1 V at 1.66 Å and 3 Ba (1 at 2.86 and 2 at 3.35 Å)", "O3": "1 V at 1.77 Å, 1 Nb at 2.00 Å (V–O–Nb 140°) and 1 Ba at 2.76 Å"}, "shortest_distances_of_other_pairs_Å": {"Nb–V": 3.55, "Ba–V": 3.73, "Ba–Nb": 3.81}, "lowest_mixture_of_other_formulas": [{"formula": "BaNb2V2O11", "space_group": "R-3m", "share_of_atoms": 0.444, "formation_energy_eV_per_atom": -2.86, "structure_is_from": "the Materials Project"}, {"formula": "Ba2V3O9", "space_group": "Cc", "share_of_atoms": 0.389, "formation_energy_eV_per_atom": -2.856, "structure_is_by_analogy": true}, {"formula": "NbVO4", "space_group": "C2/m", "share_of_atoms": 0.167, "formation_energy_eV_per_atom": -2.834, "structure_is_from": "OQMD"}], "energy_above_that_mixture_meV_per_atom": 65}, "structure": {"cell": {"a": 8.915, "b": 5.704, "c": 7.628, "beta": 92.72}, "sites": [["Ba", "2a", 0, 0, 0], ["Nb", "2c", 0, 0, 0.5], ["V", "4i", 0.3655, 0, 0.7203], ["O", "4i", 0.2157, 0, 0.5702], ["O", "4i", 0.3112, 0, 0.9251], ["O", "8j", 0.0311, 0.2403, 0.3142]], "relaxed_in": "r²SCAN+U (U = 1 eV on V)", "before_relaxation": {"source": "a calculated one from the Open Quantum Materials Database", "space_group": "C2/m", "cell": {"a": 8.357, "b": 5.747, "c": 7.634, "beta": 95.44}, "sites": [["Ba", "2a", 0, 0, 0], ["Nb", "2c", 0, 0, 0.5], ["V", "4i", 0.3864, 0, 0.7137], ["O", "4i", 0.2405, 0, 0.5353], ["O", "4i", 0.3169, 0, 0.9139], ["O", "8j", 0.0006, 0.2387, 0.3073]]}}, "notes_on_the_results": {"notes": ["DFT reaches this structure both by itself and after a learned potential has taken the relaxation's first steps. No distortion of lower symmetry was looked for, except any that an order of spins or orbitals brings, so the crystal may be unstable against one.", "Through its 10 O, Ba shares edges with 6 Ba, 2 Nb and 4 V, and corners with 2 V. Through its 6 O, Nb shares edges with 2 Ba, and corners with 6 V. Through its 4 O, V shares edges with 2 Ba, and corners with 1 Ba and 3 Nb.", "The Ba₂V₃O₉ in the mixture lies 5 meV per atom below a measured form, which is in space group P2_1 (COD 2002782).", "The magnetic order is undecided, since the lowest states are too close to rank with confidence.", "Occupations of the d shells' natural orbitals, out of 1 for each spin, with U = 1 eV on V: V, majority 0.45, 0.40, 0.36, 0.33, 0.31 and minority 0.34, 0.31, 0.30, 0.24 × 2.", "The electrons with a U may settle in several states, and this is the lowest that a search found in this cell.", "Its Fermi level lies about 0.8 eV above a gap of about 2.5 eV, with 1 electron between them for every 12 atoms.", "The crystal comes out as a metal with its U, which suits insulators: a U favours moments, and an order of charges or orbitals that would open a gap can be missed."]}, "run_times": {"relaxation_and_ground_state": ["The learned potential PET-OMat, first guess at the structure, which DFT may not use (12 atoms): 11 s on 4 vCPUs (AMD EPYC).", "r²SCAN+U single point, 7 runs (12 atoms): from 7 s (30 k-points, spin-polarised, light settings) to 16 s (48 k-points, spin-polarised) on 4 vCPUs (AMD EPYC), summing to 80 s.", "r²SCAN+U single point, 27 runs (spin-polarised): from 6 s (12 atoms, 144 k-points, light settings) to 31 s (24 atoms, 240 k-points) on 16 vCPUs (AMD EPYC), summing to 7.3 min.", "r²SCAN+U search for the lowest filling of the orbitals, 3 runs (12 atoms, 18 k-points, spin-polarised, light settings): 11 to 32 s each on 4 vCPUs (AMD EPYC), summing to 54 s.", "r²SCAN+U relaxation, 5 runs (spin-polarised): from 10 s (12 atoms, 75 k-points, 2 steps) to 44 s (24 atoms, 120 k-points, 8 steps) on 16 vCPUs (AMD EPYC), summing to 2.0 min.", "r²SCAN+U single point, 2 runs (24 atoms, spin-polarised, light settings): 16 s (72 k-points) and 1.8 min (80 k-points) on 16 vCPUs (AMD EPYC).", "r²SCAN+U single point with band energies, 2 runs (12 atoms, 480 k-points, spin-polarised): 19 s (bands at 22 k-points) and 39 s (bands at 356 k-points) on 16 vCPUs (AMD EPYC).", "Together these used 3.4 vCPU-hours."]}}